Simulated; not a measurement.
{"what": "The passage of one Pt atom through monolayer 1H-NbS₂ with two S vacancies, one in each face and as close as they can be.", "series": ["Metals through monolayer 1H-NbS₂ with two S vacancies, one in each face and as close as they can be (the metal changes)", "Pt through openings in monolayer 1H-NbS₂ (the opening changes)", "Pt through sheets with two chalcogen vacancies, one in each face and as close as they can be (the sheet changes)"], "method": "Plane-wave PAW DFT in our DFT code, with a smooth cutoff about 570 eV, Gaussian smearing of 0.1 eV, a dipole correction and a search for lower electronic states at each minimum and top. Structures, and every value that names no other method, are from rev-vdW-DF2 on a shifted 2×2 k-mesh, at its own lattice constant. The values of r²SCAN+rVV10, RPBE are single points at those structures, and not their own minima or saddles. RPBE has no dispersion. In our tests r²SCAN+rVV10 made cells of this sheet magnetic with no guest, which is probably false and makes that method's values noisy. Each value under energies includes the change that rev-vdW-DF2 gave on a shifted 4×4 k-mesh. The periodic cell is neutral, with one guest, and the sheet free-standing, with no substrate, metal film or field. Energies are static, with no zero-point or thermal terms, and with collinear spin and no spin–orbit coupling.", "search": "The learned potential PET-MAD-S 1.6 proposed the structures: it dropped the atom on up to ten spots of each face (or of one, where they're alike) and put it at 16 random places in the sheet, all within 2.5 Å of the defect's middle, and relaxed 13 ways through, of which 2 had their minima relaxed in DFT. The minima and tops given here were then relaxed in rev-vdW-DF2, with every atom free and the cell fixed, the tops by a climbing elastic band. The atom was also dropped into the widest channel, and straight over the potential's best landing, in rev-vdW-DF2 itself. The path is the lowest over all those hops, which may be joined through copies by symmetry. Hops that looked far lower than the highest weren't climbed. No path was tried on which the atom stays behind in place of one of the sheet's, so a lower route may exist.", "lab_check": "The barriers are unchecked, as we found no measured one for a metal's passage through a known opening. Against related measurements, mostly on supported sheets or bulk crystals, r²SCAN+rVV10 missed two of our marks. Taking a top under the free atom's energy plus 0.3 eV as passable, it gave 4 of 5 reported outcomes (3 of them inferred with DFT's help), but not the only one that was blocked, Au at bilayer silica. For K on graphene it gave a binding 46% (0.46 eV) stronger, and a height just over 7% lower, than those on graphite, against marks of 25% and 7%. It met our marks on 6 bond lengths in graphene's holes (1.2% off on average; 4 are EXAFS fits of N-doped carbon powders) and on adatoms' sites and magnetism (5 of 6 right, but not Co's site).", "known_errors": "The search can miss a lower path or minimum. A second one, with other random starts and twice the effort, moved 5 of 58 random cases' barriers by over 0.1 eV: one down by 0.4 eV (53%), and four up by 8 to 14%. Another learned potential led DFT to a barrier over 0.1 eV lower in 2 of 27 (by 4 to 5%), and to such a deeper minimum in 1 of 28 (by 7% of its binding). Cells about twice as large moved 10 barriers by 0.05 eV on average (1.5% of their mean, but 45% of the smallest), and their binding energies by up to 7%, though the cases that depend most on the k-mesh weren't among them. In 4 cases VASP, on the same structures, differed by up to 0.02 eV in the barrier (at most 8%) and up to 0.13 eV in the binding energy (29% of that one).", "definitions": "A minimum counts if the guest has pulled none of the sheet's atoms from its place and lies within 3.3 Å of the defect's axis, or else only where no other was found. A landing is the lowest such one that an atom dropped from that side relaxed into, which can lie within the sheet, or at which the proposed paths stopped at over 2.1 Å from the middle on that side, if the way from there has the same top. A barrier is the path's top over that landing, so it leaves out the energy to get away again afterwards. The binding energy is the free atom's and the empty sheet's, less that of the deepest minimum that counts, which needn't lie on the path. A height is over the sheet's middle plane, as that lies about the atom. The solid metal is fcc Pt.", "empty_sheet": {"cell": "Nb16S30", "unstrained_lattice_constant_A": 3.332, "faces_are_alike": true, "widest_straight_channel_radius_to_the_nuclei_A": 1.89, "cell_moment_muB": {"rev-vdW-DF2": 0.0, "r²SCAN+rVV10": 1.86, "RPBE": 0.6}, "work_function_of_the_upper_face_eV": 6.1, "about": "This is the lowest form that was found from starts near the plain cut. One whose atoms have hopped to other sites could be lower.", "largest_move_as_the_opening_relaxed_A": 0.08}, "free_atom_moment_muB": {"rev-vdW-DF2": 2.0, "r²SCAN+rVV10": 2.0, "RPBE": 2.0}, "outcome": "In rev-vdW-DF2 the opening holds the atom 2.6 eV more tightly than the perfect sheet does, so getting away costs more than passing.", "energies": {"barrier_from_above_eV": {"rev-vdW-DF2": 1.18, "r²SCAN+rVV10": 1.21, "RPBE": 1.36}, "binding_energy_eV": {"rev-vdW-DF2": 6.89, "r²SCAN+rVV10": 6.99, "RPBE": 5.72}, "top_over_the_free_atom_eV": {"rev-vdW-DF2": -5.7, "r²SCAN+rVV10": -5.79, "RPBE": -4.35}, "deepest_minimum_over_the_solid_metal_eV": {"rev-vdW-DF2": -0.99}, "top_over_the_solid_metal_eV": {"rev-vdW-DF2": 0.2}, "deepest_minimum_over_an_adatom_on_the_perfect_sheet_eV": {"rev-vdW-DF2": -2.62, "r²SCAN+rVV10": -3.06, "RPBE": -2.43}, "top_over_an_adatom_on_the_perfect_sheet_eV": {"rev-vdW-DF2": -1.44, "r²SCAN+rVV10": -1.85, "RPBE": -1.07}}, "agreement": {"barrier_from_above": "The 3 functionals span 0.18 eV (15% of rev-vdW-DF2's value), and agree on the sign.", "binding_energy": "The 3 functionals span 1.27 eV (18% of rev-vdW-DF2's value), and agree on the sign.", "top_over_the_free_atom": "The 3 functionals span 1.44 eV (25% of rev-vdW-DF2's value), and agree on the sign."}, "rates": {"about": "log₁₀ of the passages a second of an atom at the upper landing, by Arrhenius's law with an assumed, and not calculated, attempt frequency of 10¹³ per second. It leaves out getting away on the far side, and the atom's leaving by easier ways.", "at_100_C": {"rev-vdW-DF2": -2.9, "r²SCAN+rVV10": -3.3, "RPBE": -5.4, "spread_in_decades": 2.4}, "at_400_C": {"rev-vdW-DF2": 4.2, "r²SCAN+rVV10": 3.9, "RPBE": 2.8, "spread_in_decades": 1.3}}, "landing_from_above": {"height_A": 1.25, "nearest_neighbours_A": {"Nb": [2.53, 2.53, 2.54]}, "guest_hirshfeld_moment_muB": 0.0, "guest_bader_charge_e": -0.77, "largest_move_of_a_sheet_atom_A": 0.3, "cell_moment_muB": {"rev-vdW-DF2": 0.0, "r²SCAN+rVV10": 0.8, "RPBE": 0.0}, "work_function_of_the_upper_face_eV": 6.01}, "top_of_the_path": {"height_A": 0.0, "nearest_neighbours_A": {"Nb": [2.43, 2.43, 2.43]}, "guest_hirshfeld_moment_muB": 0.0, "guest_bader_charge_e": -0.88, "largest_move_of_a_sheet_atom_A": 0.67, "cell_moment_muB": {"rev-vdW-DF2": 0.0, "r²SCAN+rVV10": 1.18, "RPBE": 0.0}, "work_function_of_the_upper_face_eV": 6.05, "energy_of_bending_the_sheet_alone_eV": 1.05}, "path": {"about": "From above to below, in rev-vdW-DF2, without the finer mesh. Energies count from the landing from above, and the images' include the smearing's entropy.", "steps": [{"minimum_eV": 0.0, "height_A": 1.25, "nearest_neighbours_A": {"Nb": [2.53, 2.53, 2.54]}}, {"hop": "climbed", "top_eV": 1.18, "images_height_A": [1.25, 1.19, 0.68, 0.0, -0.53, -0.98, -1.22, -1.25], "images_eV": [0.0, 0.05, 0.64, 1.18, 0.83, 0.21, 0.03, 0.01], "images_cell_moment_muB": [0, 0, 0, 0, 0, 0, 0, 0]}, {"minimum_eV": 0.0, "height_A": -1.25, "nearest_neighbours_A": {"Nb": [2.53, 2.53, 2.54]}}], "crosses_this_far_from_the_axis_A": 0.0}, "structures": {"about": "Cartesian positions in Å, from rev-vdW-DF2, of the guest and of 24 of the sheet's atoms about its way.", "cell": [[13.329, 0.0, 0.0], [-6.664, 11.543, 0.0], [0.0, 0.0, 17.0]], "empty": ["Nb -1.64 0.95 0.00", "Nb -3.34 3.89 0.00", "S -1.66 2.81 1.55", "S -1.66 2.81 -1.55", "Nb 1.71 -4.84 0.00", "Nb 0.00 -1.89 0.00", "S 1.60 -2.84 1.55", "S 1.60 -2.84 -1.55", "Nb 1.64 0.94 0.00", "S 3.26 0.03 1.55", "S 3.26 0.03 -1.55", "Nb -0.01 3.82 0.00", "S 1.65 2.81 1.55", "S 1.65 2.81 -1.55", "Nb 3.32 -1.92 0.00", "Nb 5.05 0.94 0.00", "Nb 3.34 3.89 0.00", "Nb -5.04 0.94 0.00", "S -3.26 0.03 1.55", "S -3.26 0.03 -1.55", "Nb -1.69 -4.84 0.00", "Nb -3.31 -1.91 0.00", "S -1.61 -2.84 1.55", "S -1.61 -2.84 -1.55"], "landing_from_above": ["Pt 0.00 -0.01 1.23", "Nb -1.89 1.09 -0.03", "Nb -3.37 3.82 -0.01", "S -1.68 2.89 1.59", "S -1.64 2.89 -1.60", "Nb 1.62 -4.83 -0.01", "Nb 0.00 -2.19 -0.06", "S 1.66 -2.90 1.58", "S 1.69 -2.87 -1.61", "Nb 1.89 1.09 -0.04", "S 3.34 0.00 1.59", "S 3.33 -0.02 -1.61", "Nb 0.00 3.86 0.03", "S 1.68 2.89 1.59", "S 1.64 2.90 -1.60", "Nb 3.34 -1.92 0.02", "Nb 5.00 1.01 0.00", "Nb 3.37 3.82 -0.01", "Nb -5.00 1.01 0.00", "S -3.34 0.00 1.59", "S -3.33 -0.02 -1.60", "Nb -1.62 -4.83 -0.01", "Nb -3.34 -1.92 0.02", "S -1.66 -2.89 1.58", "S -1.69 -2.87 -1.61"], "top_of_the_path": ["Pt -0.03 0.00 -0.01", "Nb -2.10 1.21 0.43", "Nb -3.37 3.87 0.08", "S -1.65 3.08 1.80", "S -1.67 2.82 -1.42", "Nb 1.66 -4.85 -0.04", "Nb -0.01 -2.41 -0.32", "S 1.63 -2.85 1.46", "S 1.79 -2.98 -1.76", "Nb 2.07 1.20 -0.16", "S 3.32 -0.01 1.53", "S 3.44 -0.02 -1.70", "Nb 0.00 3.88 0.04", "S 1.71 2.90 1.56", "S 1.64 3.00 -1.67", "Nb 3.36 -1.94 -0.07", "Nb 5.03 0.99 -0.01", "Nb 3.39 3.87 -0.04", "Nb -5.04 0.99 0.09", "S -3.48 -0.12 1.79", "S -3.29 0.05 -1.43", "Nb -1.65 -4.87 -0.07", "Nb -3.37 -1.94 0.02", "S -1.62 -2.91 1.48", "S -1.82 -2.95 -1.74"]}, "run_times": ["relaxation with rev-vdW-DF2 in our DFT code (3 atoms): 11 s on 8 vCPUs (AMD EPYC).", "starting structures, relaxed by the learned potential PET-MAD-S 1.6 (46 atoms): 42 s on 4 vCPUs (AMD EPYC).", "rev-vdW-DF2 relaxations in our DFT code, with searches for lower electronic states, 20 runs (46 to 47 atoms): 75 to 390 s each on 16 vCPUs (AMD EPYC, Intel Xeon).", "a search for resting places and paths, by the learned potential PET-MAD-S 1.6 (47 atoms): 349 s on 8 vCPUs (Intel Xeon).", "rev-vdW-DF2 climbing elastic band in our DFT code, with a search for lower electronic states at its top, 2 runs (47 atoms): 469 to 628 s each on 16 vCPUs (AMD EPYC).", "single points in our DFT code, with searches for lower electronic states, by rev-vdW-DF2, r²SCAN+rVV10, RPBE, 4 runs (1 to 47 atoms): 348 to 2,541 s each on 16 vCPUs (AMD EPYC).", "single points in our DFT code, with searches for lower electronic states, by rev-vdW-DF2 (46 atoms): 144 s on 16 vCPUs (AMD EPYC).", "rev-vdW-DF2 relaxation of the solid metal in our DFT code (1 atoms): 13 s on 8 vCPUs (AMD EPYC)."]}